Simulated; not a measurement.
{"material": "amorphous Si₅₈Mg₃₄Ca₈ oxynitride with 24% N", "family": "silicate glasses and oxynitrides", "design": {"base": "Si", "second": "Mg", "second_percent": 34, "third": "Ca", "third_percent": 8, "fourth": null, "fourth_percent": 0, "nitrogen": 24}, "nominal_atomic_percent": {"Ca": 3.32, "Mg": 14.1, "N": 14.04, "O": 44.47, "Si": 24.06}, "method": "One cell of this glass, which learned potentials quenched from the melt and DFT then relaxed. One cell's values scatter about the glass's. Springs kept the hot anions from pairing. So fast a quench leaves more disorder than a real glass has, and the composition may really crystallise or unmix. VASP then calculated the cells in r²SCAN+rVV10 at one k-point, without spin. A cell counts as relaxed if no force is over 0.15 eV/Å. A learned potential proposes how the ions follow a strain or a field, and directions in which it slides are pinned. That can leave one cell's modulus a fifth too high. The moduli are Voigt's averages, an upper bound. Neighbours are counted within 1.32 times the cation's usual distance to its three nearest anions, and their means are over the cations. The mean bond length averages each kind of bond's median. The formation energy is from the elements' crystals and molecules, whose runs had their own cutoff and k-meshes, with no correction. The electrons' responses are plain r²SCAN's. The spectrum is of independent electrons on a finer mesh, with the empty bands raised by HSE06's shift. Tauc's line is fitted where α is 30,000 to 200,000 per cm, and no gap is given where it ends well below the cells' lowest transitions. The index is at 633 nm, from ε∞ in a finite field, with that spectrum's dispersion.", "check_against_measurements": {"summary": "Against measurements on dense films and bulk glasses of oxides and oxynitrides, this method's mean error, and its root-mean-square error in a change, were: density 1% low and 5% (45 cases); Young's modulus 18% low and 21% (29 cases); index 1% high and 3% (34 cases); dielectric constant κ 3% low and 37% (76 cases); Tauc gap 13% low and 23% (31 cases, and 1 with no value). Over amorphous materials of all sorts, they were 1% high and 2% for 50 bond lengths, and 1% high and 13% for 53 coordination numbers. No formation energy or thermal conductivity was compared.", "properties": {"density": {"bar": "met", "least_change_taken_as_resolved": "12%"}, "Young's modulus": {"bar": "missed, with an error in a change of 21% (23% among films), against a bar of 11% and 64% for predicting no change", "least_change_taken_as_resolved": "26%"}, "refractive index": {"bar": "missed, with an error in a change of 4.1% among films, against a bar of 3.5% and 19% for predicting no change", "least_change_taken_as_resolved": "7%"}, "dielectric constant κ": {"bar": "missed, with an error in a change of 37% (45% among films), against a bar of 15% and 90% for predicting no change", "least_change_taken_as_resolved": "45%"}, "Tauc gap": {"bar": "missed, with an error in a change of 23%, against a bar of 9% and 39% for predicting no change", "least_change_taken_as_resolved": "26%"}, "mean bond length": {"bar": "missed, with an error in a change of 2.7% among films, against a bar of 2% and 22% for predicting no change", "least_change_taken_as_resolved": "4%"}, "mean coordination number": {"bar": "missed, with an error in a change of 13% (15% among films), against a bar of 10% and 69% for predicting no change", "least_change_taken_as_resolved": "17%"}}}, "atoms_in_the_cell": {"Ca": 3, "Mg": 14, "N": 14, "O": 44, "Si": 24}, "density_g_per_cm3": 2.705, "youngs_modulus_gpa": 105.519, "mean_coordination": 4.317, "mean_bond_length_angstrom": 1.888, "formation_energy_ev_per_atom": -2.495, "static_dielectric_constant": 7.829, "refractive_index": 1.678, "tauc_gap_ev": 5.24, "bulk_modulus_gpa": 66.164, "shear_modulus_gpa": 42.748, "electronic_dielectric_constant": 2.763, "hse06_gap_between_levels_at_gamma_ev": 3.997, "failures": [], "structure_from_the_learned_potential": {"cubic_cell_side_angstrom": 10.794, "positions_angstrom": {"Ca": [[3.546, 7.341, 4.323], [1.063, 2.507, 10.166], [7.66, 7.25, 6.592]], "Mg": [[10.319, 0.22, 1.966], [6.066, 10.036, 3.618], [1.584, 5.305, 1.95], [1.428, 5.627, 8.858], [7.303, 10.235, 6.501], [6.8, 6.831, 2.099], [5.797, 2.234, 2.992], [2.319, 8.454, 9.041], [7.633, 10.439, 1.277], [5.007, 9.258, 8.328], [4.443, 10.691, 0.892], [8.775, 1.672, 7.545], [2.692, 0.382, 3.421], [6.526, 3.957, 8.571]], "N": [[6.606, 3.561, 1.586], [5.501, 0.498, 5.496], [5.323, 5.071, 10.128], [3.768, 2.867, 3.483], [1.063, 8.96, 10.651], [2.641, 6.03, 0.212], [5.717, 5.99, 7.658], [5.134, 3.347, 6.923], [8.48, 3.518, 10.273], [2.922, 4.265, 8.762], [4.268, 7.684, 9.638], [8.534, 3.646, 7.463], [3.887, 3.47, 0.609], [6.767, 1.21, 7.82]], "O": [[10.651, 5.827, 3.227], [7.695, 0.887, 10.432], [4.31, 8.733, 6.165], [8.768, 10.679, 3.077], [5.821, 2.552, 9.863], [7.523, 9.11, 4.846], [7.232, 2.486, 5.444], [9.876, 8.34, 3.632], [3.06, 10.037, 8.187], [7.974, 5.823, 0.728], [10.05, 9.564, 8.767], [0.407, 9.167, 6.447], [6.765, 8.896, 7.671], [9.898, 1.664, 9.093], [10.062, 1.74, 0.845], [0.027, 4.38, 9.146], [4.525, 5.282, 5.087], [5.954, 0.445, 2.095], [9.415, 9.895, 0.604], [8.494, 5.746, 8.883], [1.221, 7.35, 4.992], [9.557, 7.559, 10.359], [7.008, 5.036, 5.67], [4.07, 9.767, 3.831], [3.301, 8.843, 1.126], [7.35, 8.716, 2.372], [9.207, 4.055, 2.168], [1.379, 7.627, 2.4], [2.681, 3.734, 5.963], [0.834, 0.602, 7.522], [3.074, 1.804, 7.797], [2.537, 5.311, 3.639], [9.857, 6.83, 6.462], [4.903, 6.968, 1.695], [3.091, 1.127, 1.616], [1.444, 7.179, 7.755], [1.253, 10.19, 2.428], [9.268, 4.126, 4.768], [7.983, 6.102, 3.44], [5.326, 10.689, 9.913], [2.768, 0.184, 5.685], [1.552, 3.345, 1.618], [6.82, 7.368, 9.907], [9.188, 0.075, 6.624]], "Si": [[3.4, 3.354, 7.41], [6.005, 1.844, 6.428], [9.252, 4.282, 8.866], [3.857, 7.307, 0.502], [0.322, 7.334, 3.632], [2.418, 0.404, 7.304], [9.18, 5.078, 3.44], [3.321, 4.203, 4.485], [8.474, 9.152, 3.532], [10.457, 10.25, 7.362], [3.559, 4.754, 10.268], [5.534, 3.638, 0.312], [10.22, 9.061, 10.304], [5.519, 5.001, 6.358], [8.077, 4.175, 1.025], [3.035, 2.75, 1.901], [6.342, 1.041, 9.441], [9.045, 1.865, 10.424], [8.245, 6.698, 10.157], [0.458, 7.543, 6.505], [4.217, 10.149, 5.448], [5.508, 6.579, 9.219], [1.66, 8.981, 1.407], [8.117, 3.856, 5.856]]}}, "structure_relaxed_by_dft": {"cubic_cell_side_angstrom": 10.769, "positions_angstrom": {"Ca": [[3.562, 7.319, 4.224], [1.056, 2.511, 10.144], [7.659, 7.234, 6.606]], "Mg": [[10.285, 0.235, 1.993], [6.062, 10.022, 3.606], [1.566, 5.295, 1.933], [1.426, 5.63, 8.877], [7.282, 10.204, 6.484], [6.766, 6.8, 2.108], [5.761, 2.217, 2.969], [2.326, 8.44, 9.028], [7.609, 10.407, 1.268], [5.001, 9.244, 8.325], [4.428, 10.645, 0.895], [8.739, 1.67, 7.517], [2.684, 0.404, 3.42], [6.495, 3.971, 8.551]], "N": [[6.593, 3.544, 1.591], [5.491, 0.49, 5.472], [5.311, 5.064, 10.1], [3.739, 2.833, 3.477], [1.066, 8.946, 10.621], [2.627, 6.016, 0.199], [5.711, 5.989, 7.639], [5.123, 3.349, 6.907], [8.453, 3.508, 10.249], [2.904, 4.25, 8.742], [4.257, 7.675, 9.625], [8.513, 3.647, 7.451], [3.88, 3.47, 0.618], [6.741, 1.197, 7.8]], "O": [[10.64, 5.819, 3.215], [7.673, 0.88, 10.408], [4.318, 8.688, 6.121], [8.719, 10.656, 3.085], [5.804, 2.55, 9.832], [7.507, 9.06, 4.849], [7.225, 2.477, 5.444], [9.872, 8.33, 3.62], [3.067, 10.007, 8.161], [7.949, 5.805, 0.733], [10.002, 9.543, 8.745], [0.389, 9.138, 6.427], [6.758, 8.88, 7.677], [9.874, 1.669, 9.056], [10.036, 1.736, 0.843], [0.024, 4.386, 9.153], [4.52, 5.265, 5.055], [5.937, 0.44, 2.077], [9.396, 9.876, 0.618], [8.459, 5.739, 8.869], [1.249, 7.336, 4.985], [9.544, 7.538, 10.347], [6.997, 5.03, 5.656], [4.062, 9.751, 3.798], [3.299, 8.837, 1.121], [7.326, 8.683, 2.368], [9.206, 4.045, 2.159], [1.401, 7.614, 2.397], [2.669, 3.734, 5.947], [0.836, 0.595, 7.508], [3.086, 1.795, 7.765], [2.535, 5.295, 3.61], [9.852, 6.782, 6.425], [4.86, 6.943, 1.727], [3.08, 1.118, 1.59], [1.447, 7.171, 7.754], [1.242, 10.175, 2.434], [9.268, 4.107, 4.761], [7.974, 6.086, 3.438], [5.305, 10.658, 9.896], [2.76, 0.174, 5.663], [1.533, 3.341, 1.605], [6.798, 7.368, 9.909], [9.163, 0.083, 6.592]], "Si": [[3.391, 3.352, 7.391], [5.983, 1.838, 6.409], [9.228, 4.277, 8.852], [3.837, 7.292, 0.508], [0.342, 7.323, 3.629], [2.418, 0.4, 7.282], [9.177, 5.063, 3.436], [3.308, 4.185, 4.466], [8.454, 9.116, 3.53], [10.425, 10.228, 7.344], [3.551, 4.738, 10.242], [5.523, 3.63, 0.316], [10.198, 9.045, 10.284], [5.504, 5.002, 6.337], [8.06, 4.157, 1.031], [3.014, 2.739, 1.887], [6.321, 1.036, 9.418], [9.022, 1.858, 10.393], [8.223, 6.693, 10.147], [0.473, 7.515, 6.489], [4.21, 10.112, 5.42], [5.495, 6.578, 9.2], [1.658, 8.974, 1.406], [8.106, 3.853, 5.843]]}}, "run_times": ["melt and quench on the learned potential PET-MAD-S 1.6 (with VASP's single points, to correct its pressure), 6 runs (99 to 101 atoms): 5,185 to 7,983 s each on 4 vCPUs (AMD EPYC).", "r²SCAN+rVV10 relaxation in VASP, 6 runs (99 to 101 atoms): 225 to 579 s each on 16 vCPUs (AMD EPYC, Intel Xeon).", "r²SCAN response to a field in VASP, 4 runs (99 to 101 atoms): 899 to 1,563 s each on 16 vCPUs (AMD EPYC).", "r²SCAN+rVV10 force constants in VASP, 4 runs (99 to 101 atoms): 398 to 782 s each on 16 vCPUs (AMD EPYC, Intel Xeon).", "r²SCAN+rVV10 elastic constants in VASP, 6 runs (99 to 101 atoms): 572 to 1,198 s each on 16 vCPUs (AMD EPYC, Intel Xeon).", "HSE06 levels in VASP, 4 runs (99 to 101 atoms): 80 to 127 s each on 16 vCPUs (AMD EPYC, Intel Xeon).", "r²SCAN optical spectrum in VASP, 4 runs (99 to 101 atoms): 428 to 636 s each on 16 vCPUs (AMD EPYC, Intel Xeon)."]}